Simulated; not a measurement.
{"formula": "SiC", "space_group": "R3m", "property": "phonon spectrum", "method": {"name": "harmonic phonons by finite displacements in r²SCAN", "program": "Our DFT code for the forces and phonopy 4.13 for the interpolation, with our own scripts for the force constants and sums", "known_error": "In our tests of r²SCAN on insulators without moments, the highest optical frequency at Γ, without any longitudinal shift, was typically 1.3% from the measured one (91 crystals) and the entropy at 298 K 1.2% (62), with nine in ten within about 6 and 4%, but one soft polar mode was 30% too low."}, "notes": ["The force constants are from frozen waves at 8 distinct wavevectors, on a superlattice that is at least 12 Å across.", "The LO–TO splitting is from Born charges and ε∞ found by perturbation theory in our DFT code with r²SCAN.", "The optical frequencies at Γ are without the shift of the longitudinal modes.", "The sums over the modes are given whether or not the crystal survives to each temperature, and leave out anharmonicity and thermal expansion.", "An instability between the calculated wavevectors could be missed, as could a weak one to a uniform strain.", "The Debye temperature is that of a Debye spectrum with the same mean frequency, and can lie far from the usual one, which rests on the sound waves.", "The dispersion's lines are in the reciprocal axes of the conventional cell, and run from Γ up to the wave that doubles the primitive cell. A point with * is interpolated, which is least sure for the lowest branches, and can make a real mode imaginary. At ζ = 0 the longitudinal modes have their shift for that direction.", "Wavevectors q are in the reciprocal axes of the conventional cell.", "The remaining notes are on the crystal's structure and ground state.", "The gap in r²SCAN is typically 20 to 30% too narrow, by our tests."], "caution": "The crystal's structure or ground state is in some doubt; see the notes after the results.", "values": {"has_imaginary_modes": false, "highest_frequency_cm-1": 978, "optical_frequencies_at_gamma_cm-1": [103, 103, 104, 104, 185, 185, 189, 189, 193, 194, 241, 241, 243, 243, 268, 268, 268, 268, 367, 371, 510, 513, 600, 602, 769, 769, 770, 770, 774, 774, 776, 776, 786, 786, 787, 789, 789, 796, 796, 796, 796, 800, 800, 852, 853, 892, 893, 932, 938, 962, 963], "highest_longitudinal_frequency_at_gamma_cm-1": 978, "frequencies_at_zone_boundary_cm-1": {"q = (0, 0, 3/2)": [53, 53, 54, 54, 98, 98, 148, 148, 149, 149, 216, 216, 221, 221, 258, 258, 259, 259, 271, 271, 284, 285, 443, 449, 564, 566, 614, 769, 769, 771, 771, 772, 772, 777, 777, 784, 784, 792, 792, 792, 792, 799, 799, 800, 800, 845, 870, 870, 912, 917, 950, 952, 969, 969], "q = (1/2, 0, 1/2)": [271, 291, 291, 297, 321, 325, 328, 330, 337, 359, 360, 375, 375, 377, 401, 408, 411, 425, 555, 558, 573, 576, 592, 605, 615, 623, 629, 760, 764, 764, 764, 764, 764, 764, 767, 769, 770, 771, 772, 772, 773, 782, 784, 790, 796, 839, 842, 843, 847, 855, 857, 859, 862, 863], "q = (0, 1/2, 1)": [276, 277, 302, 307, 309, 310, 335, 336, 345, 347, 369, 369, 377, 379, 395, 404, 421, 422, 555, 559, 571, 577, 591, 607, 617, 619, 630, 761, 764, 764, 764, 764, 764, 764, 767, 769, 770, 770, 771, 773, 773, 781, 785, 790, 796, 839, 842, 844, 848, 854, 858, 859, 861, 864]}, "dispersion_cm-1": {"(ζ, 0, 0)": {"ζ = 0": [0, 0, 0, 103, 103, 104, 104, 185, 185, 189, 189, 193, 194, 241, 241, 243, 243, 268, 268, 268, 268, 367, 371, 510, 513, 600, 602, 769, 769, 770, 770, 774, 774, 776, 776, 786, 786, 787, 789, 789, 796, 796, 797, 797, 800, 852, 853, 892, 893, 932, 938, 962, 963, 978], "ζ = 3/4": [207, 215, 220, 227, 243, 258, 266, 285, 291, 309, 325, 333, 339, 340, 361, 370, 382, 408, 420, 425, 437, 440, 473, 491, 520, 536, 552, 761, 763, 765, 769, 770, 774, 775, 775, 776, 780, 780, 782, 783, 786, 787, 787, 789, 793, 862, 868, 875, 892, 902, 922, 927, 937, 939], "ζ = 3/2": [276, 277, 301, 305, 309, 310, 333, 334, 345, 347, 369, 369, 375, 377, 390, 399, 412, 417, 547, 552, 562, 567, 580, 599, 607, 609, 620, 756, 759, 760, 762, 764, 764, 764, 764, 766, 769, 770, 771, 773, 773, 774, 777, 784, 789, 821, 823, 828, 832, 837, 841, 844, 853, 858]}, "(ζ, ζ, 0)": {"ζ = 0": [0, 0, 0, 103, 103, 104, 104, 185, 185, 189, 189, 193, 194, 241, 241, 243, 243, 268, 268, 268, 268, 367, 371, 510, 513, 600, 602, 769, 769, 770, 770, 774, 774, 776, 776, 786, 786, 787, 789, 789, 796, 796, 797, 797, 800, 852, 853, 892, 893, 932, 938, 962, 963, 978], "ζ = 1/3*": [325, 339, 355, 359, 361, 362, 367, 381, 401, 438, 439, 445, 447, 459, 467, 469, 473, 474, 508, 526, 544, 545, 545, 546, 547, 564, 575, 739, 740, 743, 746, 754, 756, 756, 756, 759, 763, 764, 764, 767, 768, 808, 812, 816, 819, 852, 852, 852, 852, 867, 867, 867, 868, 870], "ζ = 1/2": [276, 277, 302, 307, 309, 310, 335, 336, 345, 347, 369, 369, 377, 379, 395, 404, 421, 422, 555, 559, 571, 577, 591, 607, 617, 619, 630, 761, 764, 764, 764, 764, 764, 764, 767, 769, 770, 770, 771, 773, 773, 781, 785, 790, 796, 839, 842, 844, 848, 854, 858, 859, 861, 864]}, "(0, 0, ζ)": {"ζ = 0": [0, 0, 0, 103, 103, 104, 104, 185, 185, 189, 189, 193, 194, 241, 241, 243, 243, 268, 268, 268, 268, 367, 371, 510, 513, 600, 602, 769, 769, 770, 770, 774, 774, 776, 776, 786, 786, 789, 789, 796, 796, 796, 796, 800, 800, 852, 852, 892, 893, 932, 938, 962, 963, 971], "ζ = 3/4*": [27, 27, 49, 79, 79, 127, 127, 146, 169, 169, 204, 204, 231, 231, 240, 251, 251, 264, 264, 271, 271, 328, 408, 480, 540, 585, 611, 769, 769, 771, 771, 773, 773, 777, 777, 785, 785, 790, 790, 794, 794, 798, 798, 800, 800, 847, 860, 881, 903, 925, 944, 957, 966, 971], "ζ = 3/2": [53, 53, 54, 54, 98, 98, 148, 148, 149, 149, 216, 216, 221, 221, 258, 258, 259, 259, 271, 271, 284, 285, 443, 449, 564, 566, 614, 769, 769, 771, 771, 772, 772, 777, 777, 784, 784, 792, 792, 792, 792, 799, 799, 800, 800, 845, 870, 870, 912, 917, 950, 952, 969, 969]}}, "density_of_states": {"bin_width_cm-1": 50, "percent_of_modes": [0, 0, 1, 1, 2, 6, 9, 9, 6, 4, 5, 6, 1, 0, 1, 30, 3, 12, 3, 1]}, "mean_frequency_cm-1": 602, "mean_frequency_by_element_cm-1": {"Si": 469, "C": 735}, "debye_temperature_of_the_mean_frequency_K": 1155, "widest_gap_cm-1": 109, "branch_groups": [{"branches": 27, "range_cm-1": [0, 630], "kinetic_energy_percent": {"Si": 84, "C": 16}}, {"branches": 18, "range_cm-1": [739, 819], "kinetic_energy_percent": {"C": 82, "Si": 18}}, {"branches": 9, "range_cm-1": [839, 978], "kinetic_energy_percent": {"C": 87, "Si": 13}}], "zero_point_energy_meV_per_atom": 112.0, "vibrational_free_energy_meV_per_atom": {"50 K": 112, "100 K": 112, "200 K": 110, "298 K": 104, "600 K": 58, "1000 K": -51}, "vibrational_entropy_J_per_K_mol_atoms": {"50 K": 0.1, "100 K": 0.7, "200 K": 3.9, "298 K": 8.1, "600 K": 20.3, "1000 K": 31.6}, "isochoric_heat_capacity_J_per_K_mol_atoms": {"50 K": 0.2, "100 K": 2.1, "200 K": 8.0, "298 K": 13.2, "600 K": 20.7, "1000 K": 23.3}, "isochoric_specific_heat_at_298_K_J_per_g_K": 0.66, "mean_on_site_force_constant_N_per_m": {"Si": 421, "C": 406}, "rms_displacement_along_one_axis_at_298_K_Å": {"Si": 0.049, "C": 0.054}, "rms_displacement_along_one_axis_at_0_K_Å": {"Si": 0.039, "C": 0.047}, "rms_displacement_by_axis_at_298_K_Å": {"Si": {"c": 0.049, "perpendicular to c": 0.049}, "C": {"c": 0.054, "perpendicular to c": 0.054}}}, "measured": ["Measured on SiC (phase not stated): Debye temperature 1200 K (298 K).", "Measured on SiC (3C, F-43m): Debye temperature 1200 K (quoted as acoustic-phonon Debye temperature, approximate).", "Measured on SiC (phase not stated): heat capacity 27.6 J/(mol K), or 13.8 J/(K·mol of atoms) (mirror-blank material, density 3.13 g/cm3).", "Measured on SiC (α (6H), P63mc): heat capacity 27.6 J/(mol K) (single crystal).", "Measured on SiC (α (hexagonal), P63mc): heat capacity 26.9 J/(mol K) (298 K).", "Measured on SiC (3-layer polytype, F-43m): highest zone-centre phonon 795 cm⁻¹ (Raman).", "Measured on SiC (hexagonal, P63mc): standard entropy 16.5 J/(mol K) (298 K).", "Measured on SiC (phase not stated): standard entropy 16.6 J/(mol K) (298 K).", "Measured on SiC (α, P63mc): standard entropy 16.6 J/(mol K) (298 K).", "Measured on SiC (phase not stated): zone-centre LO phonon 969.66 cm⁻¹.", "Measured on SiC (3C (zincblende), F-43m): zone-centre LO phonon 974 cm⁻¹ (inelastic X-ray scattering).", "Measured on SiC (cubic, F-43m): zone-centre LO phonon 972 cm⁻¹."], "structure": {"cell": {"a": 3.078, "c": 68.004}, "sites": [["Si", "3a", 0, 0, 0], ["Si", "3a", 0, 0, 0.0741], ["Si", "3a", 0, 0, 0.1482], ["Si", "3a", 0, 0, 0.2223], ["Si", "3a", 0, 0, 0.2963], ["Si", "3a", 0, 0, 0.4445], ["Si", "3a", 0, 0, 0.5926], ["Si", "3a", 0, 0, 0.7037], ["Si", "3a", 0, 0, 0.8519], ["C", "3a", 0, 0, 0.0278], ["C", "3a", 0, 0, 0.1019], ["C", "3a", 0, 0, 0.1759], ["C", "3a", 0, 0, 0.25], ["C", "3a", 0, 0, 0.3241], ["C", "3a", 0, 0, 0.4723], ["C", "3a", 0, 0, 0.6205], ["C", "3a", 0, 0, 0.7316], ["C", "3a", 0, 0, 0.8797]], "relaxed_in": "r²SCAN", "starting_structure": "a measured one from the Crystallography Open Database"}, "ground_state": {"method": "r²SCAN", "program": "our DFT code", "energy_above_hull_meV_per_atom": 0, "magnetic_order": "none"}, "notes_on_the_results": {"notes": ["The zone's boundary is listed only where a wave doubles the cell. The softest mode there has 70% of its kinetic energy on Si and 30% on C, and moves the atoms mostly perpendicular to c.", "The remaining notes are on the crystal's structure and ground state.", "Another structure of this formula is level with the crystal within the error of its estimate. The estimate rests on a stored DFT result in VASP's r²SCAN, shifted by a fit to the scale of our DFT code's r²SCAN. Only the shift depends on a structure that a learned potential relaxed."]}, "run_times": {"this_property": ["Our DFT code, r²SCAN single point, 253 runs: from 15 s (18 atoms, 512 k-points) to 3.4 min (36 atoms, 256 k-points) on 16 vCPUs (AMD EPYC), summing to 4.7 h.", "Our DFT code, r²SCAN DFPT permittivity and Born charges with their ground state (18 atoms, 64 k-points, further k-points of its own for the field's response): 14 s on 16 vCPUs (AMD EPYC).", "phonopy, phonon spectrum and thermal properties from given force constants (18 atoms): 5 s on 4 vCPUs (AMD EPYC).", "phonopy, phonon density of states from given force constants (18 atoms): 3 s on 4 vCPUs (AMD EPYC).", "phonopy, phonon dispersion from given force constants (18 atoms): 2 s on 4 vCPUs (AMD EPYC).", "Together these used 75 vCPU-hours."]}}